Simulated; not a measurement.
{"formula": "Zn2TeSe", "space_group": "I-42d", "property": "surface energy and band edges", "of": {"face": "(1 0 2)", "termination": "Zn, with Zn2Te2Se2 at 0.10 Å beneath it as cut"}, "method": {"name": "r²SCAN+rVV10 on a slab, with HSE06 for the band edges that are marked so", "program": "dft", "known_error": "In our tests on ten faces, ionisation energies were on average 0.4 eV off in HSE06 and 0.8 in r²SCAN, and up to 1.1 and 1.7 too low (MgO), and seven faces' affinities 0.3 and 0.4 eV off on average, and up to 0.9 and 1.2; the surface energy is untested."}, "notes": ["The cut breaks 4.1 Zn–Se (2.46 Å) and 4.1 Zn–Te (2.62 Å) bonds per nm², for the two new faces together.", "The slab is bare and stoichiometric. A learned potential (PET-OMat) chose its cut and starting positions, from which r²SCAN+rVV10 relaxed it, with its middle held. A reconstruction may have been missed.", "The remaining notes are on the crystal's structure and ground state.", "The gap in r²SCAN+rVV10 is typically 20 to 30% too narrow, by our tests.", "With spin–orbit coupling a gap in r²SCAN+rVV10 is usually too narrow, so it needn't be nearer the real one than the gap without."], "caution": "The crystal's structure or ground state is in some doubt; see the notes after the results.", "structure": {"cell": {"a": 5.861, "c": 11.712}, "sites": [["Zn", "8d", 0.274, 0.25, 0.125], ["Te", "4a", 0, 0, 0], ["Se", "4b", 0, 0, 0.5]], "relaxed_in": "r²SCAN+rVV10", "starting_structure": "a calculated one from the Alexandria database", "slab": {"atoms": 64, "thickness_A": 16.6, "surface_cell": {"a": 5.86, "b": 16.57, "gamma": 90.0}}}, "values": {"surface_energy_J_per_m2": 0.49, "ionisation_energy_eV": 5.61, "electron_affinity_eV": 3.84, "ionisation_energy_hse06_eV": 5.88, "electron_affinity_hse06_eV": 3.6, "gap_at_face_eV": 1.77, "tensile_surface_stress_averaged_over_directions_N_per_m": 0.4, "outer_atoms_move_out_from_slab_middle_A": {"Zn": -0.53}}, "ground_state": {"method": "r²SCAN+rVV10", "program": "dft", "energy_above_hull_meV_per_atom": 14, "magnetic_order": "none"}, "notes_on_the_results": {"notes": ["The values leave out spin–orbit coupling, which takes the crystal's gap from 1.77 to 1.58 eV, and can move both band edges.", "The remaining notes are on the crystal's structure and ground state.", "Learned potentials relaxed some other structures of this formula and put them higher, and DFT didn't calculate them, so one may still be lower."]}, "run_times": {"this_property": ["The learned potential PET-OMat, first guess at the structure, which DFT may not use (8 atoms): 8 s on 4 vCPUs (AMD EPYC).", "The learned potential PET-OMat, screening and relaxations of candidate slabs, 3 runs (at most 128 atoms): from 68 s (1 face) to 3.0 min (13 faces) on 16 vCPUs, summing to 5.4 min.", "r²SCAN+rVV10 relaxation in a fixed cell, 6 runs (cell with vacuum): from 22 s (32 atoms, 9 k-points, 4 steps) to 51 s (64 atoms, 3 k-points, 4 steps) on 16 vCPUs (AMD EPYC), summing to 3.2 min.", "r²SCAN+rVV10 single point, 6 runs: from 9 s (8 atoms, 54 k-points) to 43 s (24 atoms, 9 k-points, cell with vacuum) on 4 vCPUs (AMD EPYC), summing to 2.4 min.", "r²SCAN+rVV10 single point, 6 runs (cell with vacuum): from 18 s (40 atoms, 3 k-points) to 55 s (64 atoms, 8 k-points) on 16 vCPUs (AMD EPYC), summing to 3.0 min.", "r²SCAN+rVV10 single point with band energies, 3 runs (cell with vacuum): from 59 s (32 atoms, 16 k-points, bands at 28 k-points) to 2.5 min (64 atoms, 8 k-points, bands at 18 k-points) on 16 vCPUs (AMD EPYC), summing to 4.7 min.", "r²SCAN+rVV10 single point with band energies, 2 runs (8 atoms, bands at 1 k-point): 7 s (32 k-points) and 8 s (75 k-points) on 4 vCPUs (AMD EPYC).", "HSE06 single point with band energies (8 atoms, 75 k-points, bands at 1 k-point): 33 s on 16 vCPUs (AMD EPYC).", "HSE06 single point, 3 runs (cell with vacuum): from 5.8 min (24 atoms, 4 k-points) to 39 min (40 atoms, 3 k-points) on 16 vCPUs (AMD EPYC), summing to 51 min.", "Together these used 18 vCPU-hours.", "These runs were for 3 cuts of its faces together."]}}